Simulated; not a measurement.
{"property": "hyperfine couplings of a paramagnetic defect, as ESR and ENDOR would see them", "host": "β-Si₃N₄", "formula": "Si3N4", "defect": "Re on a site of Si", "symbol": "Re_Si", "charge": 1, "spin_S": "1", "method": "Every coupling is calculated by DFT, and not measured, in the plane-wave PAW program VASP 6.6.1 (a patched build), with the tensors as in Szász, Hornos, Marsman and Gali (Phys. Rev. B 88, 075202). Each is under its method's name: the screened hybrid HSE06; DD-PBE0, an unscreened hybrid with a share of 1/ε∞ = 0.248 of exact exchange (with ε∞ from r²SCAN in our DFT code); the meta-GGA r²SCAN; or the GGA PBEsol. With less exact exchange a trapped carrier tends to spread further. The cell has 168 sites, on r²SCAN's lattice from our DFT code, with the Γ point alone, a cutoff of 400 eV and the PAW files N, Re_pv and Si_GW. The starting structure and the spin came from an earlier search over sites, shapes and spins, in r²SCAN and HSE06 in our DFT code. HSE06 relaxed it at that spin, aiming at forces under 0.05 eV/Å. Each method was then made self-consistent at that one structure and spin, from HSE06's orbitals. The contact term includes VASP's perturbative term for the core's polarisation at N and Re, which VASP finds with a GGA's potential in every method. It leaves out the frozen core's polarisation at Si. No quadrupole coupling is given for Re, as the field gradient there depends too much on the PAW file or on spin–orbit coupling. No zero-field splitting is given, since this method can't give one for spins on heavier atoms or on separate anions. The calculation is scalar-relativistic, with no spin–orbit coupling, and so has no g shift and no orbital term. It has no vibrations either. Nuclear spins, moments and abundances are from EasySpin's table, after Stone (IAEA INDC(NDS)-0658 and 0650).", "lab_check": "For transition-metal guests' own nuclei, the method missed its check against 28 measured couplings: HSE06's median error in a coupling's size was 39%, with 8 within 30%. DD-PBE0's was 39%, r²SCAN's 51% and PBEsol's 48%. Even the 16 d³ and d⁵ ions of V to Fe, which have little orbital moment, were all too small in size in HSE06, by 30 to 57%. The 5 d⁷ and d⁸ ions of Co, Ni and Cu, whose orbital term is left out, were all too large, by 15 to 216%. For nuclei other than transition-metal guests' own, the method passed its check against 73 measured couplings of 45 centres: HSE06's median error in a coupling's size was 7%, with 65 within 30%. DD-PBE0's was 7%, r²SCAN's 10% and PBEsol's 19%. HSE06's median error in 16 measured quadrupole couplings' sizes was 8%, and 58 of 71 centres had the point group of their source's model. Signs weren't checked, and many of the measured values were read from abstracts or from others' tables. Another 8 measured centres have no finished calculation.", "known_error": "In tests in HSE06 on a few centres, the largest coupling of the atom with the most spin changed by up to 7% in a cell twice as large (5 centres, in SiC, AlN, Si₃N₄ and HfO₂), by up to 3% with a higher cutoff and finer grids (9 centres), and by under 1% when relaxed further (10). In the first two of those tests, weaker couplings changed by up to 11% and 6%. All of those were at the Γ point. For five more centres in smaller cells of InGaZnO₄, In₂O₃ and ZnO, three of them at a mean-value point, the higher cutoff and finer grids changed none by over 4%. In narrower gaps the spin reaches further, and the errors are larger: for Se⁺ in Si, in PBEsol, 512 sites on a mesh changed the nearest Si's coupling by about 20%, and a weaker one by over a factor of two. Each PAW file was tested on a few small radicals or free ions, against all-electron X2C in PySCF in the same functional, with the coupling's operator by our own code. Each isotope below has VASP's error in a for the worst test with s-like spin, and for the worst with pure p or d spin, whose a comes from polarisation alone, where there was such a test. Those errors are percentages of the all-electron HSE06 value, and a positive one lies on the side away from zero. With p or d spin, much of r²SCAN's and PBEsol's difference from HSE06 in a is this error in the core's treatment, so b and the atoms' spins compare the functionals more fairly. The field gradients weren't tested in that way. Quadrupole couplings of B, Zn, Ga, Ge and In may be somewhat off. Searching 47 defects again, with three times the random moves, found a state that was over 0.1 eV lower at 5 of their 154 stable charges (3%), all in oxides.", "definitions": "Couplings are for H = S·A·I, with the state's whole spin S, and include the sign of the isotope's magnetic moment. The isotropic part a is the contact term. The axial part b is half of the dipolar principal value of largest size, so an axial tensor has a + 2b along its axis and a − b across it. At g = 2, 28.0 MHz splits a line by 1 mT. Vzz is the electric field gradient's principal value of largest size, and η is |Vxx − Vyy|/|Vzz|. In the methods other than HSE06, b and Vzz are from the principal values whose axes lie nearest to HSE06's. An atom's spin is the net spin, in electrons, of all the space that is nearer to it than to any other atom, so a vacancy's is shared among its neighbours. The parts by angular momentum are those within its PAW sphere, which misses much of a diffuse orbital and can take in some of a neighbour's. Places are in Å from the defect's middle. They and the axes are in the Cartesian frame of the primitive cell below. A small v is a vacancy.", "notes": ["Another state, with S = 0, was relaxed too, and in HSE06 lies 0.20 eV above this one.", "Spin lies in the d shell of Re. Except in high-spin d⁵ and octahedral d³, the missing orbital term can change its couplings by up to a factor of three, or even their sign.", "No a is given for Re. ", "Re's b may be too large, through its PAW file."], "structure_in_HSE06": {"in_words": "One Re lies on a 4-fold site of Si, with 4 N at 1.85 to 1.94 Å.", "atoms_as_element_x_y_z_spin": ["Re 0.00 0.00 0.00 1.35", "N 1.34 -1.27 0.00 0.04", "N -0.27 0.94 -1.63 0.14", "N -0.27 0.94 1.63 0.14", "N -1.60 -1.11 0.00 0.13"]}, "spin_on_all_atoms_by_element": {"HSE06": {"N": 0.54, "Re": 1.34, "Si": 0.11}, "DD-PBE0": {"N": 0.54, "Re": 1.34, "Si": 0.11}, "r²SCAN": {"N": 0.58, "Re": 1.3, "Si": 0.12}, "PBEsol": {"N": 0.65, "Re": 1.21, "Si": 0.14}}, "isotopes": {"¹⁸⁷Re": {"I": "5/2", "γ/2π_MHz/T": 9.817, "Q_barn": 2.07, "natural_abundance_percent": 62.6, "tests_on_radicals": {"with pure d spin": {"all_electron_a_in_HSE06_MHz": -1908, "VASP's_error_percent": {"HSE06": -3, "r²SCAN": 2, "PBEsol": 18}}}}, "²⁹Si": {"I": "1/2", "γ/2π_MHz/T": -8.465, "natural_abundance_percent": 4.6832, "tests_on_radicals": {"with s-like spin": {"all_electron_a_in_HSE06_MHz": -416, "VASP's_error_percent": {"HSE06": 1, "r²SCAN": -5, "PBEsol": 2}}, "with pure p spin": {"all_electron_a_in_HSE06_MHz": -145, "VASP's_error_percent": {"HSE06": 3, "r²SCAN": -15, "PBEsol": 8}}, "VASP's_error_in_b_in_HSE06_percent": -1}}, "¹⁴N": {"I": "1", "γ/2π_MHz/T": 3.078, "Q_barn": 0.02044, "natural_abundance_percent": 99.632, "tests_on_radicals": {"with s-like spin": {"all_electron_a_in_HSE06_MHz": 127, "VASP's_error_percent": {"HSE06": 2, "r²SCAN": 13, "PBEsol": 5}}, "with pure p spin": {"all_electron_a_in_HSE06_MHz": 26.2, "VASP's_error_percent": {"HSE06": 6, "r²SCAN": 67, "PBEsol": 22}}, "VASP's_error_in_b_in_HSE06_percent": 3}}}, "about_the_shells": "No symmetry was imposed on the runs. The approximate point group has those of the crystal's operations that keep the nearby atoms within 0.07 Å (0.2 Å in a flexible network, if its bonds match), and the main spins and their couplings within 15%, in HSE06 or on a mesh if one was run. Spins and tensors are averaged over it, since the supercell and its k-point often have less symmetry than the defect. Where they split like nuclei by more than that, the group found is too low. A shell is the nuclei of one element that lie about as far from the defect's middle and whose principal values match within about 5% of the largest, by symmetry or by chance. Its values are their mean, and its place, neighbours and axis are those of one of them. Only the defect's own atoms, those with the most spin and the most strongly coupled are given, and none that lies nearly as close to the defect's image in the next cell. The values are for one frozen structure, whose spin can be gathered on fewer atoms than ESR finds. A real centre that hops or tunnels between like distortions shows their average, and one on another of the host's sites may differ.", "approximate_point_group": "Cs", "shells": [{"nucleus": "¹⁸⁷Re", "count": 1, "role": "the defect's own and the one with the most spin in HSE06", "place_Å": "0.00 0.00 0.00", "neighbours": "4 N at 1.85 to 1.94 Å", "spin_on_each_atom": {"HSE06": 1.345, "DD-PBE0": 1.345, "r²SCAN": 1.299, "PBEsol": 1.209}, "spin_in_its_sphere_in_HSE06": {"s": 0.014, "p": 0.013, "d": 1.349}, "axial_b_MHz": {"HSE06": 72.1, "DD-PBE0": 72.3, "r²SCAN": 62.3, "PBEsol": 68.4}}, {"nucleus": "²⁹Si", "count": 1, "place_Å": "2.89 -0.48 0.00", "from_the_nearest_atom_with_the_most_spin_Å": 2.93, "neighbours": "4 N at 1.71 to 1.76 Å", "spin_on_each_atom": {"HSE06": 0.012, "DD-PBE0": 0.012, "r²SCAN": 0.013, "PBEsol": 0.013}, "spin_in_its_sphere_in_HSE06": {"s": 0.005, "p": 0.006, "d": 0.003}, "isotropic_a_MHz": {"HSE06": -21.1, "DD-PBE0": -21.2, "r²SCAN": -22.7, "PBEsol": -23.1}, "axial_b_MHz": {"HSE06": -1.35, "DD-PBE0": -1.36, "r²SCAN": -1.37, "PBEsol": -1.3}, "principal_values_in_HSE06_MHz": [-23.8, -20.0, -19.5], "axis_of_b_in_HSE06": "0.93 0.36 0.00"}, {"nucleus": "²⁹Si", "count": 2, "place_Å": "-2.41 -1.62 -1.47", "from_the_nearest_atom_with_the_most_spin_Å": 3.25, "neighbours": "4 N at 1.73 to 1.76 Å", "spin_on_each_atom": {"HSE06": 0.014, "DD-PBE0": 0.014, "r²SCAN": 0.015, "PBEsol": 0.017}, "spin_in_its_sphere_in_HSE06": {"s": 0.003, "p": 0.006, "d": 0.003}, "isotropic_a_MHz": {"HSE06": -14.8, "DD-PBE0": -14.9, "r²SCAN": -16.3, "PBEsol": -18.5}, "axial_b_MHz": {"HSE06": -1.36, "DD-PBE0": -1.37, "r²SCAN": -1.36, "PBEsol": -1.39}, "principal_values_in_HSE06_MHz": [-17.5, -13.5, -13.3], "axis_of_b_in_HSE06": "0.61 0.33 0.72"}, {"nucleus": "²⁹Si", "count": 2, "place_Å": "-0.42 2.67 1.50", "from_the_nearest_atom_with_the_most_spin_Å": 3.09, "neighbours": "4 N at 1.72 to 1.74 Å", "spin_on_each_atom": {"HSE06": 0.014, "DD-PBE0": 0.014, "r²SCAN": 0.014, "PBEsol": 0.018}, "spin_in_its_sphere_in_HSE06": {"s": 0.002, "p": 0.003, "d": 0.004}, "isotropic_a_MHz": {"HSE06": -11.0, "DD-PBE0": -11.1, "r²SCAN": -12.1, "PBEsol": -13.7}, "axial_b_MHz": {"HSE06": -0.86, "DD-PBE0": -0.86, "r²SCAN": -0.85, "PBEsol": -0.87}, "principal_values_in_HSE06_MHz": [-12.7, -10.2, -10.1], "axis_of_b_in_HSE06": "-0.18 0.98 0.04"}, {"nucleus": "²⁹Si", "count": 2, "place_Å": "-0.21 -0.11 -3.00", "from_the_nearest_atom_with_the_most_spin_Å": 3.01, "neighbours": "4 N at 1.71 to 1.74 Å", "spin_on_each_atom": {"HSE06": 0.014, "DD-PBE0": 0.014, "r²SCAN": 0.015, "PBEsol": 0.018}, "spin_in_its_sphere_in_HSE06": {"s": 0.002, "p": 0.006, "d": 0.003}, "isotropic_a_MHz": {"HSE06": -10.2, "DD-PBE0": -10.3, "r²SCAN": -11.5, "PBEsol": -12.4}, "axial_b_MHz": {"HSE06": -1.19, "DD-PBE0": -1.2, "r²SCAN": -1.23, "PBEsol": -1.28}, "principal_values_in_HSE06_MHz": [-12.6, -9.36, -8.71], "axis_of_b_in_HSE06": "-0.19 0.52 0.83"}, {"nucleus": "²⁹Si", "count": 1, "place_Å": "1.00 -2.99 0.00", "from_the_nearest_atom_with_the_most_spin_Å": 3.15, "neighbours": "4 N at 1.71 to 1.75 Å", "spin_on_each_atom": {"HSE06": 0.009, "DD-PBE0": 0.009, "r²SCAN": 0.01, "PBEsol": 0.01}, "spin_in_its_sphere_in_HSE06": {"s": 0.002, "p": 0.006, "d": 0.002}, "isotropic_a_MHz": {"HSE06": -9.77, "DD-PBE0": -9.8, "r²SCAN": -10.9, "PBEsol": -10.9}, "axial_b_MHz": {"HSE06": -1.26, "DD-PBE0": -1.26, "r²SCAN": -1.27, "PBEsol": -1.26}, "principal_values_in_HSE06_MHz": [-12.3, -8.58, -8.45], "axis_of_b_in_HSE06": "-0.01 1.00 0.00"}, {"nucleus": "¹⁴N", "count": 1, "place_Å": "-1.60 -1.11 0.00", "from_the_nearest_atom_with_the_most_spin_Å": 1.94, "neighbours": "2 Si at 1.76 Å and 1 Re at 1.94 Å", "spin_on_each_atom": {"HSE06": 0.135, "DD-PBE0": 0.135, "r²SCAN": 0.139, "PBEsol": 0.15}, "spin_in_its_sphere_in_HSE06": {"p": 0.062}, "isotropic_a_MHz": {"HSE06": -2.19, "DD-PBE0": -2.18, "r²SCAN": 0.83, "PBEsol": -2.15}, "core's_part_of_a_in_HSE06_MHz": -2.67, "axial_b_MHz": {"HSE06": 2.39, "DD-PBE0": 2.38, "r²SCAN": 2.4, "PBEsol": 2.31}, "principal_values_in_HSE06_MHz": [-5.61, -3.53, 2.59], "axis_of_b_in_HSE06": "-0.58 0.81 0.00", "quadrupole_coupling_eQVzz/h_MHz": {"HSE06": -1.67, "DD-PBE0": -1.67, "r²SCAN": -1.61, "PBEsol": -1.37}, "η_in_HSE06": 0.44}, {"nucleus": "¹⁴N", "count": 2, "place_Å": "-0.27 0.94 1.63", "from_the_nearest_atom_with_the_most_spin_Å": 1.9, "neighbours": "2 Si at 1.73 to 1.74 Å and 1 Re at 1.90 Å", "spin_on_each_atom": {"HSE06": 0.144, "DD-PBE0": 0.144, "r²SCAN": 0.149, "PBEsol": 0.16}, "spin_in_its_sphere_in_HSE06": {"s": 0.001, "p": 0.069}, "isotropic_a_MHz": {"HSE06": -0.63, "DD-PBE0": -0.64, "r²SCAN": 2.0, "PBEsol": -1.01}, "core's_part_of_a_in_HSE06_MHz": -2.94, "axial_b_MHz": {"HSE06": 2.98, "DD-PBE0": 2.98, "r²SCAN": 2.98, "PBEsol": 2.85}, "principal_values_in_HSE06_MHz": [5.33, -4.45, -2.78], "axis_of_b_in_HSE06": "0.94 0.25 -0.23", "quadrupole_coupling_eQVzz/h_MHz": {"HSE06": -1.72, "DD-PBE0": -1.72, "r²SCAN": -1.68, "PBEsol": -1.46}, "η_in_HSE06": 0.26}], "agreement_between_methods": {"about": "Each is against HSE06. The overlap is 1 − Σ|s − s′|/Σ(|s| + |s′|) over all atoms, and is 1 where their spins are the same. The counts and the mean are over the shells above that have a principal value of 5 MHz or more in HSE06, and the mean is of the changes' sizes, in the principal value whose axis lies nearest to that of HSE06's largest. DD-PBE0 has nearly HSE06's share of exact exchange in this host, so their agreement is little test.", "DD-PBE0": {"overlap_of_the_atoms'_spins": 1.0, "shells_with_the_same_sign_of_a": "7 of 7", "same_strongest_shell": true, "mean_change_in_the_largest_principal_value_percent": 0}, "r²SCAN": {"overlap_of_the_atoms'_spins": 0.98, "shells_with_the_same_sign_of_a": "5 of 7", "same_strongest_shell": true, "mean_change_in_the_largest_principal_value_percent": 21}, "PBEsol": {"overlap_of_the_atoms'_spins": 0.93, "shells_with_the_same_sign_of_a": "7 of 7", "same_strongest_shell": true, "mean_change_in_the_largest_principal_value_percent": 14}}, "host_crystal": {"space_group": "P6_3/m", "primitive_cell_Å": ["0.0000 0.0000 -2.9061", "3.8027 -6.5865 0.0000", "-7.6055 0.0000 0.0000"], "supercell_matrix": [[0, 2, 1], [0, 1, -1], [-4, -1, 0]], "nearest_image_Å": 13.2}, "run_times": ["a rough start in PBEsol or PBEsol+U, an HSE06 relaxation, and the couplings in HSE06 and then in the three other methods, in VASP (168 atoms): 18,183 s on 16 vCPUs (AMD EPYC).", "a rough start in PBEsol or PBEsol+U and an HSE06 relaxation of the other state, in VASP (168 atoms): 30,248 s on 16 vCPUs (AMD EPYC)."]}